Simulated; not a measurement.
{"formula": "ZrCoZn2", "space_group": "Cmcm", "property": "magnetocrystalline anisotropy and orbital moments", "method": {"name": "r²SCAN with spin–orbit coupling, in the projected form, by second variation, summed by tetrahedra", "program": "dft", "known_error": "On 20 ferromagnetic metals in our tests, given their measured structures and orders, it had the measured easy direction for 16 and the anisotropy constant within a factor of two for 10, but another order can reverse its sign. r²SCAN has no unique form for spins that can tilt. On 60 random magnets with small cells, in the DFT code but with smearing, older PAW data and coarser k-meshes, the spin–orbit part in its multicollinear form, which we trust less, differed from the projected form's by a median of 21%, and had the other sign for 6. In the projected form, second variation came within 10% of self-consistent runs for 56 of the 58 of those that had both."}, "notes": ["The anisotropy is for 0 K, and includes the dipolar energy. We haven't tested the orbital moments against measurements.", "The remaining notes are on the crystal's structure and ground state.", "r²SCAN puts the magnetic metals Cr, Fe and Co too low in energy beside many of their compounds, so one that has been made can seem unstable, most of all where that element is among its competing phases.", "r²SCAN can give a metal moments that are too large, or that the real one lacks, and can choose the wrong order."], "structure": {"cell": {"a": 3.985, "b": 8.839, "c": 6.865}, "sites": [["Zr", "4c", 0, 0.0713, 0.25], ["Co", "4c", 0, 0.7769, 0.25], ["Zn", "8f", 0, 0.3616, 0.057]], "relaxed_in": "r²SCAN", "starting_structure": "a calculated one from the Alexandria database"}, "values": {"anisotropy_constant_MJ_per_m3": 0.54, "anisotropy_energy_meV_per_magnetic_atom": 0.21, "easy_axis": "b", "hard_axis": "c", "direction_is_clear_of_the_k_point_error": true, "orbital_moments_μB": {"spins along b": {"Co": 0.078}, "spins along a": {"Co": 0.065}}}, "ground_state": {"method": "r²SCAN", "program": "dft", "energy_above_hull_meV_per_atom": 107, "magnetic_order": "antiferromagnetic"}, "notes_on_the_results": {"notes": ["In the calculated order, spins are opposed in 2/3 of the Co–Co pairs at 3.99 Å and in all at 4.85 Å. The real crystal's pattern can be another.", "Spin–orbit coupling is added to the collinear state by second variation. In r²SCAN the spin moments within atomic spheres are Co ±1.06 μB.", "The easiest direction is b. Spins along a cost 0.205 meV per magnetic atom more, and along c, the hardest, 0.259. The barrier between the first two is K = 0.54 MJ/m³, to within about 0.02 from the k-points and how they are summed.", "In meV per magnetic atom, the energy along a less that along b is made of +0.220 from spin–orbit coupling in second variation with smearing, −0.014 from removing the smearing and −0.001 from the dipolar fields between the atoms (without a sample's shape). Half the change in each element's spin–orbit energy is Zr +0.015, Co +0.191, Zn +0.011. That splits what two elements cause together equally between them, and would add up to the first part if second order were exact.", "Orbital moments are means over a site's atoms, projected on orthogonalised (Löwdin) atomic orbitals, in second variation, and positive where parallel to the atom's spin.", "The dipolar part is summed over the spin density of the run without spin–orbit coupling. It leaves out each atom's field on itself, taking an atom to be all the points that lie nearest to it. With touching spheres as the atoms, it would be −0.002 meV per magnetic atom, in place of −0.001.", "In its projected form, r²SCAN sees the spin density only along the direction that is being tested, so a tilt of the spins away from that direction has no exchange field.", "The finest k-mesh has 2,000 points. The directions' energies are summed on it by tetrahedra, which have no smearing but converge more slowly with the k-mesh. The density, the spin and orbital moments and the elements' shares have a Gaussian smearing of 0.1 eV. The PAW data and the cutoff, of 561 eV, are the defaults of the DFT code."]}, "run_times": {"this_property": ["r²SCAN single point (16 atoms, 250 k-points, spin-polarised): 47 s on 8 vCPUs (Intel Xeon).", "NumPy and SciPy, dipolar sum over the spin density: 6 s on 8 vCPUs (Intel Xeon).", "r²SCAN single point with force-theorem magnetic anisotropy, continued from the converged state (16 atoms, 250 k-points, 2,000-point k-mesh for the non-self-consistent bands, spin-polarised): 10 min on 8 vCPUs (Intel Xeon).", "Together these used 88 vCPU-minutes."]}}